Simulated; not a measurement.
{"formula": "Mg4Ta2O9", "space_group": "P-3c1", "property": "point defect", "of": {"defect": "O vacancy", "site": ["O", "6f", 0.2885, 0, 0.25]}, "method": {"name": "HSE06 supercell at one k-point, with the atoms relaxed from where r²SCAN left them after a search in PBEsol, and corrected for its size, with r²SCAN's changes of energy in a larger supercell of 270 atoms", "program": "VASP 6.6.1, with our DFT code for the band gap and the permittivities, and pydefect 0.10.1 for the correction", "known_error": "Seven anion vacancies' levels were 0.5 eV from measured ones on average; those tests had no larger supercell and no relaxation in the hybrid."}, "notes": ["An element's sites are numbered in the order in which the structure lists them.", "In such a compound of Ta, HSE06's gap may be too wide as well as too narrow, and the levels' depths err with it.", "The remaining notes are on the crystal's structure and ground state.", "In a wide-gap oxide of Ti, V, Nb, Ta, Mo or W, the gap in r²SCAN is typically 0 to 15% below the measured edge of absorption, by our tests."], "caution": "Some of these results are doubtful; see the notes after them.", "values": {"host_band_gap_eV": 6.04, "stable_charges": [2, 1, 0], "further_charges_may_be_stable": true, "transition_levels": [{"charges": "+2/+1", "above_valence_band_eV": 3.41, "below_conduction_band_eV": 2.63}, {"charges": "+1/0", "above_valence_band_eV": 3.89, "below_conduction_band_eV": 2.15}], "capture_of_a_carrier": {"charge_before": 1, "captures": "hole", "zero_phonon_line_eV": 3.41, "relaxation_energy_eV": 1.34, "mean_phonon_energy_meV": 58, "huang_rhys_factor": 23.0, "classical_barrier_to_nonradiative_capture_eV": 0.79, "emission_peak_if_radiative_eV": 2.07, "emission_width_at_300_K_eV": 0.73}}, "structure": {"cell": {"a": 5.156, "c": 14.03}, "sites": [["Mg", "4d", "1/3", "2/3", 0.0162], ["Mg", "4d", "1/3", "2/3", 0.3094], ["Ta", "4c", 0, 0, 0.1426], ["O", "6f", 0.2885, 0, 0.25], ["O", "12g", 0.0287, 0.3467, 0.9153]], "relaxed_in": "r²SCAN", "starting_structure": "a measured one from the Crystallography Open Database"}, "ground_state": {"method": "r²SCAN", "program": "our DFT code", "energy_above_hull_meV_per_atom": 0, "magnetic_order": "none"}, "notes_on_the_results": {"notes": ["Charges from +2 to 0 were calculated, in a supercell of 120 atoms whose images lie 10.3 Å apart. There, at one mean-value k-point, away from Γ, VASP relaxed 17 defect structures with PBEsol, and then, with r²SCAN, the best at each charge that the defect held. A relaxation stops, often at its first step in the second functional, once it is predicted to gain under 4 meV more in the first or 8 meV in the second, and that gain is counted. One that runs out of steps may have up to 50 meV left. The size correction (after Kumagai and Oba) uses a static permittivity of 11.4 to 12.9 by axis. Each of two sites of O had its own search through the charges. The numbers here are for the site O1, on which the defect costs least in r²SCAN, to within 0.1 eV, in mid-gap.", "VASP then relaxed the perfect cell and three of the defect's structures in HSE06, on the same lattice. The perfect cell's atoms moved by up to 0.01 Å, which gained 0.09 eV, and the defect's structures were given the same moves beforehand. The valence-band top is the perfect cell's highest level, moved by r²SCAN's step from its k-point to the true top. The gap of 6.04 eV is HSE06's by our DFT code on r²SCAN's structure, plus the 0.09 eV by which relaxing widened it at the cell's k-point. These values leave out spin–orbit coupling, which narrows the ground state's gap by 0.06 eV.", "With r²SCAN, VASP also relaxed the states that are stable or nearly so in a larger supercell, of 270 atoms whose images lie 15.5 Å apart, and corrected them likewise. That changed their energies by −0.09 eV at +2, +0.02 eV at +1 and +0.03 eV at 0. HSE06 wasn't run in that cell, and its energies at those charges are given the same changes. A still larger cell might move a level by up to as much again, either way.", "As the Fermi level rises through the gap, the defect's charge goes from +2 to +1, then 0. (+2/+1) lies 3.41 eV above the valence-band top and 2.63 eV below the conduction-band bottom. (+1/0) lies 3.89 eV above the valence-band top and 2.15 eV below the conduction-band bottom. No negative state was found to be stable in the gap.", "Counting from the valence-band top, the study from r²SCAN's energies, in HSE06's gap of 5.95 eV on r²SCAN's structure, has (+2/+1) at 3.31 eV; (+1/0) at 3.91 eV.", "At a charge of +2, its 2 nearest Mg (at first 2.03 Å away) move about 0.3 Å outwards, and its 2 nearest Ta (at first 2.11 Å away) move about 0.2 Å outwards. At a charge of +1, with one unpaired electron and 67% of the atoms' spin on two Ta and two O, its 2 nearest Mg (at first 2.03 Å away) move about 0.15 Å outwards, and its 2 nearest Ta (at first 2.11 Å away) move about 0.1 Å outwards. At a charge of 0, its 2 nearest Mg (at first 2.03 Å away) move by under 0.05 Å on average, and its 2 nearest Ta (at first 2.11 Å away) move by under 0.05 Å on average.", "The defect's own relaxation in HSE06 gained 0.01 eV at +2, 0.00 eV at +1 and 0.00 eV at 0.", "At a charge of +1 the defect can capture a hole from the valence-band top, which frees 3.41 eV. The atoms then move, by 2.8 amu^½ Å in mass-weighted distance, and give 1.34 eV to phonons, so the emission peaks at 2.07 eV. Of that relaxation, 0.33 eV is the correction for the cell's size, mostly for the ions' polarisation beyond it. The motion and its forces are only those within the cell. By the forces that set off that motion, the phonons' mean energy is 58 meV, and so the Huang–Rhys factor is 23. That makes the band 0.66 eV wide at half its height in the cold, and 0.73 eV at 300 K. The two states' parabolas cross 0.79 eV up, which is the classical barrier to capture without light. Any error in HSE06's gap passes into these energies. Stiff modes rule the phonons' mean energy, so the Huang–Rhys factor is a lower bound. In our one test, HSE06 put the emission of C in GaN 0.6 eV too low.", "No run was made at a negative charge, since the search stops where PBEsol shows no level of the defect's own for more electrons, so such a state isn't ruled out.", "The levels on the other site are only for information, and are from r²SCAN's energies in the first supercell, counted from HSE06's valence-band top. On O2 it costs 0.24 eV more in mid-gap, and has (+2/+1) at 3.36 eV; (+1/0) at 4.36 eV; (0/−1) at 5.39 eV."]}, "run_times": {"this_property": ["Our DFT code, HSE06 single point with band energies (30 atoms, 36 k-points, bands at 3 k-points): 1.7 min on 16 vCPUs (AMD EPYC).", "Our DFT code, r²SCAN single point with band energies (30 atoms, 72 k-points, bands at 4 k-points): 19 s on 4 vCPUs (Intel Xeon 6975P-C).", "Our DFT code, r²SCAN DFPT Γ-point phonons, permittivity and Born charges with their ground state (30 atoms, 36 k-points, further k-points of its own for the field's response): 61 s on 16 vCPUs (AMD EPYC).", "pydefect, finite-size charge corrections, 25 runs: 2 to 4 s each on 4 vCPUs, summing to 69 s.", "Its runs, timed or not, include those on the perfect crystal, and the semilocal search for the defect's structures."]}}